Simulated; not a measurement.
{"formula": "YFe2SiC", "space_group": "Cmcm", "property": "orbital make-up of the electronic states", "method": {"name": "r²SCAN, with Löwdin's projections of the states", "program": "our DFT code", "known_error": "In our tests on 61 crystals, our DFT code and VASP agreed within 0.05 eV on a centre and 1 point on a share nine times in ten, but another choice of orbitals often changes a share by 10 to 60% of itself, and typically moves a centre by 0.1 eV, or by 0.3 for an early metal's d and 0.7 for a metal's p."}, "notes": ["Our DFT code projects the states on free atoms' orbitals, made orthogonal by Löwdin's method, and our own script averages over energy, so counts and shares are approximate.", "A shell's centre is the mean energy of the middle 80% of its filled states, over all its element's atoms, and its marks are the means around their 10% and 90% points. Its count includes its share of the bonds, so a formally empty shell has one too.", "Energies are from the Fermi level, and states are counted down to −12 eV, or −17 for Y 4d, Si 3p and C 2p. A shell may have gaps between its marks, so its centre is a mean and needn't be a level. Weight in a distant band can pull a mark far out, and the centre too.", "Densities of states are of both spins, and are converged to about 5%, except beside narrow peaks and in dips. Those at the Fermi level are averaged over about 0.1 eV, so beside a steep edge they take in its tail.", "The rest of the states lies in shells that aren't named, such as most elements' outer s, or in no orbital, as between the atoms. Most metals' empty p shells aren't projected on, so their neighbours' counts and shares take in part of that weight.", "The d shell of Y is wide enough to take in part of the neighbours' states, so its weight in the filled states and at the Fermi level can be too high.", "The remaining notes are on the crystal's structure and ground state.", "r²SCAN can give a metal moments that are too large, or that the real one lacks, and can choose the wrong order."], "structure": {"cell": {"a": 3.607, "b": 10.672, "c": 7.05}, "sites": [["Y", "4c", 0, 0.4579, 0.25], ["Fe", "8f", 0, 0.1665, 0.0548], ["Si", "4c", 0, 0.7332, 0.25], ["C", "4a", 0, 0, 0]], "relaxed_in": "r²SCAN", "starting_structure": "a calculated one from the Materials Project"}, "values": {"filled_shells": {"Y 4d": {"electrons_per_atom": 2.2, "centre_eV": null, "lower_mark_eV": null, "upper_mark_eV": -0.8}, "Fe 3d": {"electrons_per_atom": 6.8, "centre_eV": -2.77, "lower_mark_eV": -4.8, "upper_mark_eV": -0.9}, "Si 3p": {"electrons_per_atom": 3.1, "centre_eV": -3.74, "lower_mark_eV": -5.6, "upper_mark_eV": -1.5}, "C 2p": {"electrons_per_atom": 3.3, "centre_eV": -3.55, "lower_mark_eV": -5.1, "upper_mark_eV": -1.3}}, "states_at_the_fermi_level_per_eV_per_atom": 0.35, "mean_states_per_eV_per_atom_in_ranges_from_the_fermi_level": {"−1.5 to 0 eV": 0.57, "−0.3 to 0 eV": 0.4, "0 to 0.3 eV": 0.42, "0 to 1.5 eV": 0.6}, "shares_at_the_fermi_level_percent": {"Fe 3d": 60, "Y 4d": 15, "Si 3p": 10, "C 2p": 9, "the rest": 6}, "states_at_the_fermi_level_per_eV_per_atom_of_its_element": {"Y 4d": 0.27, "Fe 3d": 0.52, "Si 3p": 0.18, "C 2p": 0.15}}, "ground_state": {"method": "r²SCAN", "program": "our DFT code", "energy_above_hull_meV_per_atom": 0, "magnetic_order": "antiferromagnetic"}, "notes_on_the_results": {"notes": ["Part of Y 4d lies far down, among the s bands, which pull its lower mark down to −9.7 eV, and can pull its centre too, which comes out at −3.43 eV, so neither is given as a value.", "Within 1.5 eV of the Fermi level the density of states, per eV and atom and averaged over about 0.1 eV, is highest (1.06) at the lower end of that range. Within 1.5 eV of the Fermi level it is lowest (0.30) at −0.40 eV."]}, "run_times": {"this_property": ["Our DFT code, r²SCAN single point with density of states (20 atoms, 200 k-points, 1,080-point k-mesh for the density of states, spin-polarised): 2.1 min on 16 vCPUs (AMD EPYC)."]}}